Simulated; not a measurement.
{"material": "amorphous Al₀.₆Zr₀.₄O₁.₇ on Si", "family": "amorphous insulators on silicon, germanium and other cubic channels", "design": {"channel": "Si", "host": "Al", "guest": "Zr", "share": 0.4, "nitrogen": 0}, "what": "one cell of amorphous Al₀.₆Zr₀.₄O₁.₇", "formula": "Al24Zr16O68", "method": "Quenched from the melt with the learned potential PET-MAD, which also gave the vibrations, and relaxed with its cell in r²SCAN (our DFT code). The gap with vibrations is from one snapshot, so its difference from the gap at rest is noisy. A gap is at Γ. It passes over one filled level for every 20 anions, and up to as many empty ones that are spread over fewer than ten atoms. The optical permittivity is from r²SCAN in VASP.", "check_against_measurements": {"summary": "This method failed its check, against internal photoemission from one group on 12 channels and photoemission from seven groups on silicon. Between channels, a change in the insulator's conduction edge over the channel's valence edge was 0.68 eV off (root mean square), where 0.5 was allowed and predicting no change gives 0.70. A change of insulator was 0.69 eV off for electrons, against 0.64, and 0.87 for holes, against 0.92. Without silica, both were about twice as far off as predicting no change. Against internal photoemission, the conduction edges of insulators other than silica lay 0.5 eV too low on silicon, on average, and 0.5 eV too high on germanium. Barriers for holes were 0.7 eV too high on average, and Al₂O₃'s and HfO₂'s on silicon 0.9 to 2.3 eV too high. Nine of the alloy channels weren't compared, SiGe among them. The channel's gap, which the barrier for electrons subtracts, is unchecked, as are the density, the permittivity and the bonds.", "properties": {}}, "caveats": ["By our own rule, a cell is partly crystallised if its cations' strongest Bragg peak is over half a perfect crystal's. Glassy ones have 0.15 to 0.4 of it, and some lie between.", "The hybrid's gaps of these glasses can miss those of real films by about 2 eV either way. Silica's is 9.9 eV against a measured 8.9 (Afanas'ev and Stesmans, 2000)."], "quench_ps": 14.7, "partly_crystallised": false, "density_g_cm3": 3.747, "optical_permittivity_zz": 3.236, "gap_ev": {"r2scan": 4.556, "hse06": 5.736, "dielectric_dependent_pbe0": 6.903, "dielectric_dependent_pbe0_with_vibrations": 6.74}, "cations": {"Al": {"anions_around": 4.208, "median_bond_angstrom": 1.772}, "Zr": {"anions_around": 6.312, "median_bond_angstrom": 2.129}}, "largest_force_left_ev_angstrom": 0.035, "structure_from_learned_potential": {"lattice_angstrom": [[11.248, 0.0, 0.0], [0.0, 11.248, 0.0], [0.0, 0.0, 11.248]], "sites_fractional": [["O", 0.584, 0.688, 0.3727], ["O", 0.3092, 0.6947, 0.3853], ["O", 0.0523, 0.2415, 0.1714], ["O", 0.6404, 0.5507, 0.5847], ["O", 0.3751, 0.5218, 0.5339], ["O", 0.6732, 0.9647, 0.1519], ["Zr", 0.219, 0.8052, 0.2921], ["Zr", 0.6299, 0.8457, 0.9798], ["Al", 0.7002, 0.9014, 0.5214], ["O", 0.6841, 0.2263, 0.9333], ["Al", 0.6376, 0.1063, 0.2084], ["O", 0.404, 0.8952, 0.3245], ["O", 0.3145, 0.8318, 0.7737], ["Zr", 0.6877, 0.6542, 0.7376], ["Zr", 0.3263, 0.7963, 0.9516], ["O", 0.7658, 0.6014, 0.1818], ["Al", 0.5059, 0.5494, 0.9295], ["Zr", 0.1821, 0.0365, 0.7657], ["O", 0.7466, 0.4828, 0.3911], ["O", 0.9624, 0.8686, 0.5954], ["Al", 0.3088, 0.5278, 0.0823], ["Al", 0.2211, 0.5401, 0.5633], ["Al", 0.8017, 0.0824, 0.4173], ["O", 0.4068, 0.6122, 0.1698], ["O", 0.9386, 0.0618, 0.3366], ["O", 0.9885, 0.3495, 0.7025], ["Al", 0.4517, 0.1708, 0.7824], ["O", 0.1809, 0.2018, 0.763], ["O", 0.8486, 0.822, 0.0886], ["O", 0.75, 0.9147, 0.3753], ["Al", 0.8782, 0.4611, 0.7007], ["O", 0.561, 0.9748, 0.5456], ["O", 0.2121, 0.4479, 0.6843], ["O", 0.9841, 0.5772, 0.0233], ["Zr", 0.5661, 0.5683, 0.2083], ["O", 0.3014, 0.0743, 0.1513], ["Al", 0.0923, 0.6857, 0.0477], ["O", 0.0686, 0.8143, 0.3992], ["O", 0.473, 0.7015, 0.9466], ["Al", 0.1175, 0.5396, 0.2868], ["O", 0.6515, 0.1211, 0.3669], ["O", 0.758, 0.9675, 0.9042], ["O", 0.2354, 0.6384, 0.9925], ["Zr", 0.8094, 0.5546, 0.9986], ["Al", 0.7365, 0.3553, 0.4812], ["Al", 0.8539, 0.5474, 0.2981], ["Al", 0.3406, 0.0389, 0.3018], ["O", 0.3949, 0.1447, 0.4], ["O", 0.5198, 0.3982, 0.2099], ["O", 0.866, 0.3772, 0.0289], ["Zr", 0.9962, 0.7051, 0.5295], ["O", 0.1657, 0.6861, 0.612], ["Al", 0.444, 0.7694, 0.4138], ["Zr", 0.0473, 0.3884, 0.0795], ["O", 0.4634, 0.2689, 0.6639], ["O", 0.4671, 0.9362, 0.9714], ["O", 0.5805, 0.078, 0.7627], ["O", 0.192, 0.9412, 0.5985], ["O", 0.6059, 0.7492, 0.1325], ["O", 0.5056, 0.142, 0.1346], ["O", 0.7833, 0.3616, 0.6302], ["O", 0.7285, 0.6999, 0.9159], ["Al", 0.2636, 0.8031, 0.6272], ["Al", 0.4056, 0.0752, 0.0272], ["O", 0.8825, 0.1096, 0.063], ["O", 0.5987, 0.8148, 0.7821], ["O", 0.1187, 0.375, 0.925], ["O", 0.5408, 0.5395, 0.7786], ["O", 0.2497, 0.0071, 0.9386], ["Zr", 0.4823, 0.918, 0.7013], ["O", 0.5824, 0.3306, 0.487], ["Al", 0.1341, 0.3506, 0.7717], ["Zr", 0.0656, 0.9835, 0.4675], ["O", 0.1143, 0.5492, 0.4428], ["O", 0.2619, 0.8466, 0.117], ["Zr", 0.7442, 0.8106, 0.2286], ["O", 0.6238, 0.4952, 0.0241], ["O", 0.71, 0.7581, 0.5771], ["O", 0.8503, 0.6793, 0.3905], ["O", 0.1951, 0.9932, 0.3438], ["Zr", 0.5252, 0.159, 0.5026], ["O", 0.797, 0.5177, 0.8195], ["O", 0.9792, 0.4758, 0.2533], ["Al", 0.7077, 0.6337, 0.469], ["O", 0.4116, 0.8004, 0.5687], ["Zr", 0.4972, 0.4441, 0.6191], ["O", 0.3653, 0.0556, 0.7209], ["O", 0.1146, 0.6793, 0.2072], ["O", 0.0508, 0.9878, 0.1261], ["O", 0.0071, 0.109, 0.5935], ["O", 0.7942, 0.015, 0.5664], ["Al", 0.7152, 0.1066, 0.8353], ["Al", 0.9133, 0.0073, 0.679], ["Zr", 0.5416, 0.3095, 0.061], ["Al", 0.8963, 0.236, 0.6283], ["O", 0.703, 0.2436, 0.1629], ["Al", 0.1949, 0.9837, 0.082], ["O", 0.8336, 0.2304, 0.4715], ["O", 0.4297, 0.2008, 0.9328], ["O", 0.0693, 0.8168, 0.9697], ["O", 0.4056, 0.444, 0.9889], ["O", 0.0036, 0.9836, 0.8109], ["Zr", 0.9335, 0.9385, 0.9821], ["Al", 0.9802, 0.1105, 0.1912], ["O", 0.8371, 0.1398, 0.744], ["Al", 0.7976, 0.2387, 0.0411], ["O", 0.1985, 0.4626, 0.1725], ["O", 0.8902, 0.5988, 0.6274]]}, "structure_after_r2scan": {"lattice_angstrom": [[11.402, 0.421, 0.032], [0.421, 11.228, -0.058], [0.032, -0.058, 11.076]], "sites_fractional": [["O", 0.5901, 0.6883, 0.3745], ["O", 0.3118, 0.7317, 0.4343], ["O", 0.0538, 0.2283, 0.1691], ["O", 0.6397, 0.5606, 0.586], ["O", 0.3742, 0.5233, 0.5517], ["O", 0.6763, 0.97, 0.1477], ["Zr", 0.2344, 0.7872, 0.2832], ["Zr", 0.6286, 0.8653, 0.9848], ["Al", 0.6984, 0.9041, 0.5256], ["O", 0.6823, 0.2325, 0.9369], ["Al", 0.6435, 0.1127, 0.2106], ["O", 0.418, 0.891, 0.319], ["O", 0.3085, 0.8358, 0.7583], ["Zr", 0.6723, 0.6622, 0.7429], ["Zr", 0.2826, 0.786, 0.936], ["O", 0.7612, 0.5989, 0.18], ["Al", 0.4983, 0.5587, 0.9326], ["Zr", 0.1778, 0.023, 0.7547], ["O", 0.758, 0.4818, 0.3965], ["O", 0.9688, 0.8663, 0.5869], ["Al", 0.305, 0.5331, 0.0982], ["Al", 0.221, 0.5338, 0.5717], ["Al", 0.8017, 0.0757, 0.419], ["O", 0.3784, 0.6283, 0.2024], ["O", 0.9359, 0.0521, 0.3321], ["O", 0.9788, 0.3426, 0.6959], ["Al", 0.4478, 0.1798, 0.7869], ["O", 0.1599, 0.1881, 0.7597], ["O", 0.8634, 0.8184, 0.0953], ["O", 0.7497, 0.9122, 0.3766], ["Al", 0.8735, 0.4632, 0.6826], ["O", 0.558, 0.9826, 0.5499], ["O", 0.1937, 0.4354, 0.6803], ["O", 0.9765, 0.5695, 0.027], ["Zr", 0.5572, 0.5923, 0.2063], ["O", 0.3102, 0.0761, 0.1474], ["Al", 0.0809, 0.6718, 0.0472], ["O", 0.0788, 0.8057, 0.3895], ["O", 0.4425, 0.7046, 0.9524], ["Al", 0.1184, 0.5295, 0.2846], ["O", 0.6524, 0.1223, 0.3701], ["O", 0.7625, 0.9679, 0.9046], ["O", 0.2247, 0.6231, 0.9917], ["Zr", 0.8047, 0.553, 0.9947], ["Al", 0.7348, 0.352, 0.4764], ["Al", 0.8533, 0.543, 0.2953], ["Al", 0.3417, 0.0317, 0.3027], ["O", 0.3902, 0.1403, 0.4008], ["O", 0.5302, 0.4223, 0.2172], ["O", 0.8668, 0.3733, 0.0293], ["Zr", 0.0071, 0.7014, 0.5225], ["O", 0.1683, 0.6851, 0.6178], ["Al", 0.4588, 0.7805, 0.4242], ["Zr", 0.0482, 0.3784, 0.0797], ["O", 0.4648, 0.2753, 0.6647], ["O", 0.4759, 0.9634, 0.9648], ["O", 0.5786, 0.0835, 0.7674], ["O", 0.204, 0.9357, 0.5792], ["O", 0.6039, 0.7616, 0.1359], ["O", 0.5091, 0.1631, 0.1477], ["O", 0.7738, 0.3632, 0.6301], ["O", 0.717, 0.702, 0.9254], ["Al", 0.2806, 0.7884, 0.5976], ["Al", 0.4227, 0.0949, 0.0389], ["O", 0.8833, 0.1067, 0.0603], ["O", 0.5956, 0.8253, 0.7929], ["O", 0.1122, 0.3652, 0.9215], ["O", 0.5401, 0.5425, 0.7827], ["O", 0.2251, 0.9832, 0.9298], ["Zr", 0.4739, 0.9271, 0.7108], ["O", 0.5838, 0.333, 0.4829], ["Al", 0.1205, 0.3397, 0.7656], ["Zr", 0.0708, 0.9743, 0.4587], ["O", 0.1306, 0.5496, 0.4387], ["O", 0.2685, 0.845, 0.1124], ["Zr", 0.751, 0.8051, 0.2294], ["O", 0.6219, 0.504, 0.0217], ["O", 0.7158, 0.7607, 0.5835], ["O", 0.8485, 0.6823, 0.3779], ["O", 0.1987, 0.9805, 0.3266], ["Zr", 0.5205, 0.1631, 0.5013], ["O", 0.8042, 0.5345, 0.8066], ["O", 0.9842, 0.4712, 0.2557], ["Al", 0.7217, 0.6333, 0.4753], ["O", 0.443, 0.799, 0.5827], ["Zr", 0.5096, 0.4465, 0.621], ["O", 0.3595, 0.0699, 0.7299], ["O", 0.121, 0.6692, 0.2053], ["O", 0.0574, 0.9807, 0.1188], ["O", 0.0025, 0.0983, 0.5901], ["O", 0.7899, 0.0126, 0.5697], ["Al", 0.7127, 0.1084, 0.8354], ["Al", 0.9127, 0.002, 0.6761], ["Zr", 0.546, 0.3237, 0.0668], ["Al", 0.8907, 0.2312, 0.629], ["O", 0.7074, 0.2465, 0.1682], ["Al", 0.2035, 0.9898, 0.0853], ["O", 0.8325, 0.2231, 0.4707], ["O", 0.429, 0.2175, 0.9399], ["O", 0.0747, 0.7987, 0.9595], ["O", 0.4112, 0.4555, 0.0039], ["O", 0.0026, 0.9718, 0.8066], ["Zr", 0.9393, 0.9335, 0.9793], ["Al", 0.9798, 0.1032, 0.1885], ["O", 0.8338, 0.1393, 0.7457], ["Al", 0.7985, 0.2406, 0.0415], ["O", 0.2024, 0.4475, 0.1717], ["O", 0.8991, 0.585, 0.5919]]}, "run_times": ["r²SCAN and HSE06 on the channel's crystal in our DFT code (8 atoms): 26 s on 16 vCPUs (Intel Xeon).", "melt, quench and vibrations of the glass with PET-MAD, 6 runs (108 atoms): 985 to 3,198 s each on 4 vCPUs (AMD EPYC, Intel Xeon).", "r²SCAN relaxation of the glass in our DFT code, 6 runs (108 atoms): 69 to 282 s each on 16 vCPUs (AMD EPYC, Intel Xeon).", "levels of the glass in our DFT code, once with HSE06 and twice with dielectric-dependent PBE0, 6 runs (108 atoms): 236 to 320 s each on 16 vCPUs (AMD EPYC).", "melt and quench of the insulator on the channel with PET-MAD, 10 runs (231 atoms): 804 to 1,503 s each on 16 vCPUs (AMD EPYC, Intel Xeon).", "r²SCAN relaxation of the stack in our DFT code, 10 runs (231 atoms): 102 to 413 s each on 16 vCPUs (AMD EPYC, Intel Xeon)."]}